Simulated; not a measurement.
{"formula": "K2MgSiTe4", "space_group": "I-42m", "property": "relaxed structure and formation energy", "method": {"name": "r²SCAN+rVV10", "program": "dft"}, "notes": ["A learned potential took the relaxation's first steps, and DFT finished it. No distortion of lower symmetry was looked for, except any that an order of spins or orbitals brings, so the crystal may be unstable against one.", "The values with spin–orbit coupling rest on a further run, with no atom moved. All the others leave it out.", "The hull is built from a list of measured and predicted phases of these elements, in the same method. Most of those were relaxed by a learned potential and then loosely by DFT, which in a few left the potential's cell as it was.", "The formation energy is relative to bcc K, hcp Mg, diamond Si and trigonal Te.", "Our list of phases has no other structure of this formula, so none was compared.", "The gap in r²SCAN+rVV10 is typically 20 to 30% too narrow, by our tests.", "With spin–orbit coupling a gap in r²SCAN+rVV10 is usually too narrow, so it needn't be nearer the real one than the gap without."], "values": {"formation_energy_eV_per_atom": -0.875, "energy_above_hull_meV_per_atom": 0, "cohesive_energy_eV_per_atom": 3.19, "band_gap_eV": 1.55, "gap_is_direct": true, "least_direct_gap_eV": 1.55, "density_g_per_cm3": 4.13, "volume_Å3_per_atom": 32.24, "magnetic_order": "none", "formation_energy_with_spin_orbit_eV_per_atom": -0.868, "band_gap_with_spin_orbit_eV": 1.44, "least_direct_gap_with_spin_orbit_eV": 1.52, "dimensions_of_bonding": 3, "is_polar": false, "nearest_neighbours_Å": {"Si–Te": 2.54, "Mg–Te": 2.82, "K–K": 3.54}, "neighbours": {"K": "2 K at 3.54 Å and 8 Te (4 at 3.55 and 4 at 3.75 Å)", "Mg": "4 Te at 2.82 Å [MgTe₄ tetrahedron, angles 91 to 120°]", "Si": "4 Te at 2.54 Å [SiTe₄ tetrahedron, angles 104 to 112°]", "Te": "1 Si at 2.54 Å, 1 Mg at 2.82 Å and 4 K (2 at 3.55 and 2 at 3.75 Å)"}, "shortest_distances_of_other_pairs_Å": {"Mg–Si": 3.54}, "lowest_mixture_of_other_formulas": [{"formula": "K3SiTe3", "space_group": "C2/m", "share_of_atoms": 0.35, "formation_energy_eV_per_atom": -0.974, "structure_is_from": "the Materials Project"}, {"formula": "MgTe", "space_group": "P6_3mc", "share_of_atoms": 0.25, "formation_energy_eV_per_atom": -1.029, "structure_is_from": "the Materials Project"}, {"formula": "K2Si2Te5", "space_group": "C2/c", "share_of_atoms": 0.225, "formation_energy_eV_per_atom": -0.562, "structure_is_by_analogy": true}, {"formula": "K2SiTe4", "space_group": "P2_1/c", "share_of_atoms": 0.175, "formation_energy_eV_per_atom": -0.691, "structure_is_by_analogy": true}], "energy_above_that_mixture_meV_per_atom": -30}, "structure": {"cell": {"a": 8.534, "c": 7.084}, "sites": [["K", "4c", 0, 0.5, 0], ["Mg", "2a", 0, 0, 0], ["Si", "2b", 0, 0, 0.5], ["Te", "8i", 0.1661, 0.1661, 0.2793]], "relaxed_in": "r²SCAN+rVV10", "before_relaxation": {"source": "a calculated one from the Alexandria database", "space_group": "I-42m", "cell": {"a": 8.704, "c": 7.185}, "sites": [["K", "4c", 0, 0.5, 0], ["Mg", "2a", 0, 0, 0], ["Si", "2b", 0, 0, 0.5], ["Te", "8i", 0.1639, 0.1639, 0.2801]]}}, "notes_on_the_results": {"notes": ["Through its 4 Te, Mg shares edges with 2 Si. Through its 4 Te, Si shares edges with 2 Mg. That count leaves out K.", "The relaxed crystal is itself among the listed phases, one from Alexandria.", "No moments survive from a start with parallel spins.", "The band gap is direct, at the zone-boundary point k = (1, 0, 0). Here k is in the reciprocal axes of the conventional cell."], "on_the_method": {"known_error": "On compounds with a large volume per atom in our tests, it missed measured formation enthalpies by 0.06 eV per atom and volumes by 1.7% on average. Its competing phases and elements may have used any of our builds. Put on one zero, their energies agreed within 0.13 meV per atom in nine of ten, but about one magnetic run in fifty ended in another state."}}, "run_times": {"relaxation_and_ground_state": ["The learned potential PET-MAD, first guess at the structure, which DFT may not use (8 atoms): 11 s on 4 vCPUs (Intel Xeon).", "r²SCAN+rVV10 single point, 3 runs (8 atoms): from 4 s (3×3×3 k-mesh) to 18 s (144 k-points) on 4 vCPUs, summing to 40 s.", "r²SCAN+rVV10 relaxation (8 atoms, 32 k-points, 6 steps): 10 s on 4 vCPUs (AMD EPYC).", "r²SCAN+rVV10 single point with band energies, 2 runs (8 atoms, 32 k-points): 12 s (bands at 36 k-points) and 15 s (bands at 12 k-points) on 4 vCPUs.", "r²SCAN+rVV10+SOC single point with band energies, 2 runs (8 atoms, 3×3×3 k-mesh): 7 s (bands at 8 k-points) and 7 s (with a search for the band edges over many further k-points) on 16 vCPUs (AMD EPYC).", "Together these used 9.6 vCPU-minutes."]}}